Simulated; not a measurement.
{"formula": "MgInGaSn", "space_group": "F-43m", "property": "optical response and colour of a metal", "method": {"name": "r²SCAN", "program": "dft", "known_error": "In our tests on 21 metals, its reflectance near 633 nm missed the measured one by 4 percentage points in the median, but by 19 to 28 in copper, TiN and AuAl₂, and in an earlier test by 38 in VN."}, "notes": ["The spectrum is that of independent particles, without local fields or spin–orbit coupling. The free electrons' damping isn't calculated, but taken as 0.1 eV. The transitions between bands are smeared by 0.1 eV, and their lifetimes, which would smooth peaks and dips, are left out.", "A reflectance is a flat surface's at normal incidence, and the colour is that of its mirror reflection in daylight. They and ε are means over polarisations. The film is free-standing and has that mean ε, and the sunlight is AM1.5G. The sphere is far smaller than the wavelength, and a value for a range is a mean over photon energy.", "The lowest plasmon is taken as the first energy at which ε₁ rises through zero with an ε₂ under 2, or under 5 if that zero is sharp. The strongest peak of energy loss can lie far higher. Over 8 eV ε₁ often grazes zero, so the plasmon can be many eV wide, and another zero could have counted. Its energy hasn't been tested against measurement.", "The remaining notes are on the crystal's structure and ground state.", "r²SCAN puts grey tin, the reference for Sn, about 0.1 eV per atom too far below white tin, the metal (against the real difference in Mehl et al., arXiv:2010.07168). So a metal's formation energy can be about 0.1 eV too high for each Sn atom, as our fit to measured intermetallics also finds, with a wide scatter. That changes its energy above the hull only where elemental Sn is a competing phase."], "structure": {"cell": {"a": 7.196}, "sites": [["Mg", "4a", 0, 0, 0], ["In", "4c", 0.25, 0.25, 0.25], ["Ga", "4b", 0.5, 0.5, 0.5], ["Sn", "4d", 0.75, 0.75, 0.75]], "relaxed_in": "r²SCAN", "starting_structure": "a calculated one from the Alexandria database"}, "values": {"unscreened_plasma_energy_of_free_electrons_eV": 7.07, "lowest_plasmon_eV": 12.36, "interband_onset_eV": null, "reflectance_percent": {"450 nm": 89, "550 nm": 89, "633 nm": 90, "650 nm": 90}, "permittivity_at_633_nm": {"ε1": -47, "ε2": 19}, "interband_ε2": {"0.5 eV": 95, "0.75 eV": 333, "1 eV": 144, "1.25 eV": 76, "1.5 eV": 43, "2 eV": 17, "3 eV": 5.4, "5 eV": 0.95}, "plasmonic_quality_−ε1/ε2_at_633_nm": 2.5, "colour_CIELAB": {"L*": 96, "a*": 0, "b*": 0, "C*": 0}, "sunlight_absorbed_by_an_opaque_piece_percent": 11, "daylight_through_a_10_nm_film_percent": 11, "absorption_of_a_small_sphere_in_water_um2_per_um3": {"400 to 700 nm": 3.3, "700 to 1350 nm": 0.79}, "mean_interband_ε2_from_800_to_2500_nm": 151}, "ground_state": {"method": "r²SCAN", "program": "dft", "energy_above_hull_meV_per_atom": 181, "magnetic_order": "none"}, "notes_on_the_results": {"notes": ["The mean ε₁ first rises through zero at 0.47 eV, but with an ε₂ of 124 that is too damped to count as a plasmon. The lowest zero that is sharp, or has little loss, is the plasmon at 12.36 eV.", "Up to 8 eV, the mean ε₂ of the transitions between bands has a local peak of 332 at 0.8 eV. It is already over 1 at 0.3 eV, the lowest energy that is looked at, so no onset is given. A clear window, in which it stays under 1 just above the plasmon, is looked for only where the plasmon lies under 5 eV.", "The absorption of a small sphere of it in water has no strong, clear peak between 0.5 and 5 eV, but rises to 49 μm² per μm³ by 5 eV. The sphere's plasmon needs ε₁ near −3.5 and a small ε₂."]}, "run_times": {"this_property": ["r²SCAN single point with independent-particle optics (4 atoms, 9×9×9 k-mesh, 54 bands, k·p interpolation between the k-points): 30 s on 4 vCPUs (AMD EPYC)."]}}